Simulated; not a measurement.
{"formula": "CaNiH3BP2O10", "space_group": "C2/c", "property": "band gap", "method": {"name": "HSE06, without phonons or spin–orbit coupling", "program": "dft", "known_error": "In our tests on 44 magnetic insulators of 3d metals, HSE06 missed the measured gap, mostly an edge of absorption, by 0.7 eV on average, and was usually too wide."}, "notes": ["Excitations within a partly filled d shell can absorb light far below this gap.", "Coordinates of k are in the reciprocal axes of the conventional cell.", "The remaining notes are on the crystal's structure and ground state.", "r²SCAN+U can choose the wrong magnetic order, or give one to a crystal that really has none."], "values": {"band_gap_eV": 6.32, "gap_type": "indirect", "valence_top_at": "zone-boundary point k = (1, 0, 0)", "conduction_bottom_at": "zone-boundary point k = (0.5, 0.5, 0)", "least_direct_gap_eV": 6.35, "least_direct_gap_at": "zone-boundary point k = (0.5, 0.5, −0.5)", "sizes_of_the_largest_moments_within_atomic_spheres_μB": {"Ni": 1.75}}, "structure": {"cell": {"a": 10.275, "b": 8.308, "c": 9.156, "beta": 116.02}, "sites": [["Ca", "4e", 0, 0.1262, 0.25], ["Ni", "4c", 0.25, 0.25, 0], ["H", "4d", 0.25, 0.25, 0.5], ["H", "8f", 0.0149, 0.3253, 0.5828], ["B", "4e", 0, 0.5254, 0.25], ["P", "8f", 0.2168, 0.0664, 0.673], ["O", "8f", 0.0589, 0.3831, 0.8998], ["O", "8f", 0.1153, 0.4124, 0.2558], ["O", "8f", 0.1573, 0.1902, 0.5291], ["O", "8f", 0.1625, 0.1039, 0.7985], ["O", "8f", 0.1645, 0.1032, 0.1134]], "relaxed_in": "r²SCAN+U (U = 2.4 eV on Ni)", "starting_structure": "a measured one from the Crystallography Open Database"}, "ground_state": {"method": "r²SCAN+U", "program": "dft", "energy_above_hull_meV_per_atom": 0, "band_gap_eV": 5.08, "magnetic_order": "antiferromagnetic"}, "run_times": {"this_property": ["HSE06 single point with band energies (36 atoms, 16 k-points, bands at 6 k-points, spin-polarised): 84 s on 16 vCPUs (AMD EPYC)."]}}